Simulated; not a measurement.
{"formula": "Tl4PbI6", "space_group": "Pbam", "property": "relaxed structure and formation energy", "method": {"name": "r²SCAN+rVV10", "program": "dft"}, "notes": ["A learned potential took the relaxation's first steps, and DFT finished it. No distortion of lower symmetry was looked for, except any that an order of spins or orbitals brings, so the crystal may be unstable against one.", "The values with spin–orbit coupling rest on a further run, with no atom moved. All the others leave it out. In our tests on four compounds of Pb, formation energies lay 0.12 eV per atom below measured enthalpies on average without the coupling, and 0.03 below with it.", "The hull is built from a list of measured and predicted phases of these elements, in the same method. Most of those were relaxed by a learned potential and then loosely by DFT, which in a few left the potential's cell as it was.", "Without spin–orbit coupling, which lowers free atoms of Tl, Pb, Bi and Po, the cohesive energy is too high.", "A label such as Tl1 counts that element's sites, in the structure's order.", "The formation energy is relative to hcp Tl, fcc Pb and solid I₂.", "Our list of phases has no other structure of this formula, so none was compared.", "Without spin–orbit coupling, the gap in r²SCAN+rVV10 of a halide of Tl or Pb is typically about 10% too narrow.", "With spin–orbit coupling a gap in r²SCAN+rVV10 is usually too narrow, so it needn't be nearer the real one than the gap without."], "caution": "Some of these results are doubtful; see the notes after them.", "structure": {"cell": {"a": 9.849, "b": 18.967, "c": 4.578}, "sites": [["Tl", "4g", 0.1032, 0.4199, 0], ["Tl", "4g", 0.2021, 0.7046, 0], ["Pb", "2b", 0, 0, 0.5], ["I", "4g", 0.061, 0.8836, 0], ["I", "4h", 0.0959, 0.2855, 0.5], ["I", "4h", 0.1939, 0.5547, 0.5]], "relaxed_in": "r²SCAN+rVV10", "before_relaxation": {"source": "a measured one from the Crystallography Open Database", "space_group": "Pbam", "cell": {"a": 9.877, "b": 19.117, "c": 4.586}, "sites": [["Tl", "4g", 0.1028, 0.4193, 0], ["Tl", "4g", 0.207, 0.7046, 0], ["Pb", "2b", 0, 0, 0.5], ["I", "4g", 0.0604, 0.8845, 0], ["I", "4h", 0.0929, 0.2861, 0.5], ["I", "4h", 0.1945, 0.5538, 0.5]]}}, "values": {"formation_energy_eV_per_atom": -0.736, "energy_above_hull_meV_per_atom": 0, "cohesive_energy_eV_per_atom": 2.67, "band_gap_eV": 2.55, "gap_is_direct": false, "least_direct_gap_eV": 2.56, "density_g_per_cm3": 6.94, "volume_Å3_per_atom": 38.87, "magnetic_order": "none", "formation_energy_with_spin_orbit_eV_per_atom": -0.651, "band_gap_with_spin_orbit_eV": 1.95, "least_direct_gap_with_spin_orbit_eV": 1.95, "dimensions_of_bonding": 3, "is_polar": false, "nearest_neighbours_Å": {"Pb–I": 3.19, "Tl–I": 3.38}, "neighbours": {"Tl1": "7 I at 3.38 to 3.75 Å and 1 Tl at 3.66 Å", "Tl2": "8 I at 3.40 to 3.91 Å and 1 Tl at 3.82 Å", "Pb": "6 I (2 at 3.19 and 4 at 3.24 Å) [PbI₆ octahedron]", "I1": "2 Pb at 3.24 Å and 3 Tl (1 at 3.38, 1 at 3.67 and 1 at 3.91 Å)", "I2": "6 Tl (2 at 3.40, 2 at 3.43 and 2 at 3.73 Å)", "I3": "1 Pb at 3.19 Å and 6 Tl (2 at 3.55, 2 at 3.65 and 2 at 3.75 Å)"}, "lowest_mixture_of_other_formulas": [{"formula": "Tl3PbI5", "space_group": "P2_12_12_1", "share_of_atoms": 0.818, "formation_energy_eV_per_atom": -0.732, "structure_is_from": "the Materials Project"}, {"formula": "TlI", "space_group": "Cmcm", "share_of_atoms": 0.182, "formation_energy_eV_per_atom": -0.724, "structure_is_from": "the Materials Project"}], "energy_above_that_mixture_meV_per_atom": -5}, "measured": ["Measured at an unlisted temperature: a = 9.877 Å, b = 19.117 Å and c = 4.586 Å (Zeitschrift für Naturforschung B 32, 975, 1977; COD 7221245). The relaxed volume is 1.2% smaller. In the measured cell, the relaxed fractional coordinates put every atom within 0.05 Å of its measured place.", "The measured optical gap is 2.35 eV, at room temperature, from the optical absorption edge, on a crystal, taken here to be of the form with space group Pbam (Vu et al., Optical Materials, 2021).", "Measured: density 6.7 g/cm³ (measured density).", "Measured: volume 39.36 Å³/atom (diffraction)."], "notes_on_the_results": {"notes": ["Through its 7 I, Tl1 shares faces with 5 Tl, edges with 5 Tl and 2 Pb, and corners with 5 Tl and 2 Pb. Through its 8 I, Tl2 shares faces with 6 Tl, edges with 3 Tl and 2 Pb, and corners with 9 Tl and 2 Pb. Through its 6 I, Pb shares edges with 8 Tl and 2 Pb, and corners with 8 Tl.", "The relaxed crystal is itself among the listed phases, one from the Materials Project, and the Materials Project or the COD lists a sample in its space group.", "No moments survive from a start with parallel spins.", "The band gap is indirect, from the zone-boundary point k = (0, 0, 0.5) to Γ. The least direct gap lies at Γ. Here k is in the reciprocal axes of the conventional cell.", "Its band edges weren't searched for again with spin–orbit coupling, so its gap with that may be too wide."], "on_the_method": {"known_error": "On compounds with a large volume per atom in our tests, it missed measured formation enthalpies by 0.06 eV per atom and volumes by 1.7% on average. Its competing phases and elements may have used any of our builds. Put on one zero, their energies agreed within 0.13 meV per atom in nine of ten, but about one magnetic run in fifty ended in another state."}}, "run_times": {"relaxation_and_ground_state": ["r²SCAN+rVV10 single point (22 atoms, 12 k-points, spin-polarised): 13 s on 16 vCPUs (AMD EPYC).", "r²SCAN+rVV10 single point (22 atoms, 8 k-points): 19 s on 4 vCPUs (AMD EPYC).", "r²SCAN+rVV10 relaxation, 2 runs (22 atoms): 21 s (12 k-points, 6 steps) and 27 s (60 k-points, 3 steps) on 16 vCPUs (AMD EPYC).", "r²SCAN+rVV10 single point with band energies, 2 runs (22 atoms, 12 k-points): 13 s (bands at 12 k-points) and 22 s (bands at 36 k-points) on 16 vCPUs (AMD EPYC).", "r²SCAN+rVV10+SOC single point with band energies (22 atoms, 8 k-points, bands at 11 k-points): 37 s on 16 vCPUs (AMD EPYC).", "Together these used 37 vCPU-minutes."]}}